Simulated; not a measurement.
{"material": "amorphous Sb₄₉Te₂₉Se₂₂", "nominal_atomic_percent": {"Sb": 49.0, "Se": 22.0, "Te": 29.0}, "how_its_cells_were_made": "A learned potential (a NEP) cooled 6 melts of about 100 atoms (starting temperature 1200 K) at 0.7 to 2.1 K/ps, under 0.3 GPa, and another, PET-MAD, annealed them. VASP, in r²SCAN+rVV10 without spin, then relaxed each glass's atoms and volume at 0 K. The melts were cooled under a load, which was chosen to bring six trial glasses near their measured densities. So fast a quench leaves more disorder than a real glass has, and the composition may really crystallise or unmix.", "cell": "Number 1 of 6. One cell's values scatter about the glass's.", "atoms_in_the_cell": {"Sb": 48, "Se": 22, "Te": 29}, "structure": {"method": "A learned potential's quench, last relaxed in r²SCAN+rVV10 by our DFT code.", "cubic_cell_side_angstrom": 14.855, "positions_angstrom": {"Sb": [[11.57, 6.76, 8.44], [14.35, 10.13, 4.44], [1.31, 7.69, 13.7], [4.38, 5.95, 12.54], [14.53, 0.97, 11.71], [9.94, 12.24, 13.05], [7.38, 9.84, 7.68], [12.95, 12.22, 10.04], [2.61, 11.8, 7.1], [3.69, 13.98, 10.31], [13.49, 13.85, 6.39], [12.41, 13.43, 1.78], [5.26, 2.4, 1.1], [11.72, 5.48, 11.02], [9.11, 2.37, 8.29], [0.92, 9.53, 7.87], [4.39, 10.19, 5.43], [0.9, 5.97, 2.72], [10.26, 5.41, 0.46], [6.91, 2.98, 12.59], [3.13, 11.11, 2.94], [12.82, 9.58, 14.04], [3.62, 13.84, 13.35], [3.47, 9.67, 13.55], [4.72, 6.39, 6.55], [6.03, 13.23, 6.62], [7.57, 11.54, 10.01], [6.54, 6.77, 10.25], [5.27, 13.06, 2.8], [6.19, 6.33, 2.96], [1.76, 2.72, 14.43], [0.36, 0.51, 2.9], [13.86, 3.58, 5.65], [1.48, 2.21, 4.94], [9.76, 10.22, 6.03], [0.23, 6.18, 5.68], [14.77, 3.3, 8.43], [7.88, 14.06, 8.63], [6.61, 2.74, 4.88], [8.17, 13.47, 4.67], [6.4, 11.3, 0.73], [12.12, 2.2, 12.69], [9.55, 1.01, 0.2], [9.78, 6.31, 4.32], [9.62, 8.38, 11.42], [13.17, 7.08, 2.32], [4.47, 2.19, 8.62], [1.32, 10.29, 10.68]], "Se": [[3.05, 7.94, 5.29], [10.01, 12.79, 6.48], [8.53, 7.68, 8.64], [6.31, 0.89, 14.04], [13.0, 7.68, 5.22], [10.1, 11.24, 10.51], [12.08, 1.25, 0.66], [4.71, 9.27, 1.0], [5.73, 12.23, 13.28], [4.66, 7.89, 8.8], [7.06, 1.37, 2.66], [6.83, 7.44, 5.26], [11.75, 3.07, 10.14], [10.18, 9.53, 13.92], [0.63, 12.78, 10.25], [6.13, 0.18, 10.39], [0.65, 0.28, 14.01], [6.65, 4.67, 14.48], [2.16, 6.83, 11.39], [7.08, 8.81, 11.88], [8.12, 4.57, 3.25], [9.27, 5.75, 12.04]], "Te": [[3.47, 0.08, 1.75], [9.28, 1.45, 5.62], [14.33, 6.21, 8.85], [13.15, 10.56, 7.68], [4.59, 0.72, 5.95], [10.65, 4.5, 6.98], [13.51, 9.07, 11.35], [4.2, 3.25, 11.67], [0.34, 3.71, 12.18], [4.19, 11.3, 9.53], [8.09, 10.66, 3.81], [0.93, 0.55, 7.16], [9.58, 13.25, 1.35], [2.95, 5.77, 0.2], [12.15, 14.7, 8.77], [12.78, 6.4, 14.36], [1.11, 12.71, 4.33], [11.93, 10.86, 3.24], [2.56, 4.27, 7.82], [6.68, 3.95, 8.07], [11.62, 4.55, 2.93], [0.75, 8.97, 2.12], [14.8, 3.27, 1.7], [1.78, 11.79, 14.19], [9.86, 0.4, 12.22], [12.54, 0.56, 4.12], [4.3, 4.37, 3.82], [12.69, 12.58, 13.51], [9.35, 7.75, 1.83]]}}, "density": {"method": "The volume that VASP's r²SCAN+rVV10 gave after the learned potential's quench.", "known_error": "It was about 4% under the measured density in 32 chalcogenide glasses and films.", "g_per_cm3": 5.72}, "thermal_conductivity": {"method": "Calculated by the harmonic theory of Allen and Feldman, in r²SCAN+rVV10 without spin, by our plane-wave PAW DFT code. That relaxed the cell's atoms again at its volume, to 0.003 eV/Å, and found its force constants by perturbation theory, at 300 eV and Γ. They were interpolated to 4×4×4 wavevectors, with the long-ranged forces of the Born charges. A mode's diffusivity sums its couplings to the others by the heat flux, and we gave that sum's delta function a Gaussian's standard deviation of 0.29 meV, which is four spacings of the lower half of the modes. The modes have Bose–Einstein statistics, and the structure is frozen at every temperature. Anharmonicity, the long free paths of sound waves, any electrons' heat and a film's interfaces are left out.", "known_error": "It usually reads low, and it failed its check on changes. For about 35 chalcogenide glasses and films at room temperature, it gave a median of about 0.75 of the measured value, and 0.6 to 1.15 for eight in ten. Most bulk selenides read about 0.7, as did Ge₂Sb₂Te₅, the best-measured film, while one laboratory's films and two Te-rich glasses mostly read high. It followed the changes among bulk Ge–Ga–Se glasses, but among like tellurides it did worse than assuming none. Other temperatures are unchecked, and many such glasses soften or crystallise below 600 K.", "at_300_k_w_per_m_k": 0.162, "along_x_y_and_z_at_300_k_w_per_m_k": [0.157, 0.171, 0.158], "by_temperature_w_per_m_k": {"100 K": 0.151, "150 K": 0.157, "200 K": 0.16, "250 K": 0.161, "300 K": 0.162, "400 K": 0.163, "500 K": 0.163, "600 K": 0.163}}, "dielectric_response": {"method": "Perturbation theory in r²SCAN+rVV10 by our DFT code, on one shifted k-point, with the ions' part from the harmonic modes at Γ. One soft mode can dominate that part in a cell.", "known_error": "These weren't checked against measurements, and defect levels in a quenched cell's gap can inflate them. In 99 chalcogenide cells the electronic constant was a median 6% above that of a method in VASP, and the static one 9%. In this cell, the program warned that the k-points may be too few for this response.", "electronic_dielectric_constant": 17.2, "static_dielectric_constant": 42.9, "mean_born_charges_e": {"Sb": 2.49, "Se": -2.62, "Te": -2.14}}, "notes_on_the_results": {"remarks": ["1 of the 6 melts showed Bragg peaks at first, and ended amorphous only when cooled again, faster."]}, "run_times": ["r²SCAN+rVV10 relaxation, perturbation theory with a field and Allen–Feldman sums in our DFT code (99 atoms): 3,002 s on 16 vCPUs (AMD EPYC)."]}